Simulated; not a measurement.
{"formula": "Cu4Ge", "space_group": "I4/m", "property": "surface energy and work function", "of": {"face": "(1 1 0)", "terminations": ["Ge, with Cu at 0.81 Å beneath it as cut", "Cu, with Cu at 0.85 Å and Cu at 1.58 Å beneath it as cut"]}, "method": {"name": "r²SCAN on a slab", "program": "dft", "known_error": "In our r²SCAN tests, work functions were 0.2 eV too low on average and up to 0.7 (37 faces of 16 crystals), and five elements' mean surface energies within 21% of measurement; compounds' are untested."}, "notes": ["The surface stress is rough: in our test on one face of a metal, it went from 0.8 to 1.9 N/m with the mesh and the thickness.", "The cut breaks 40.0 Cu–Ge (2.52 to 2.62 Å) and 26.6 Cu–Cu (2.57 to 2.61 Å) bonds per nm², for the two new faces together.", "The slab's two sides differ, so its energy and stress are their means, and any pair of numbers is in the order of the terminations.", "The slab is bare and stoichiometric. A learned potential (PET-OMat) chose its cut and starting positions, from which r²SCAN relaxed it, with its middle held. A reconstruction may have been missed, and no other thickness was tried."], "caution": "The crystal's structure or ground state is in some doubt; see the notes after the results.", "structure": {"cell": {"a": 5.729, "c": 3.706}, "sites": [["Cu", "8h", 0.1952, 0.395, 0], ["Ge", "2a", 0, 0, 0]], "relaxed_in": "r²SCAN", "starting_structure": "a calculated one from the Alexandria database", "slab": {"atoms": 20, "thickness_A": 16.2, "surface_cell": {"a": 3.71, "b": 4.45, "gamma": 65.4}}}, "values": {"mean_surface_energy_J_per_m2": 1.46, "work_function_eV": [4.93, 4.35], "mean_tensile_surface_stress_averaged_over_directions_N_per_m": 2.0, "outer_atoms_move_out_from_slab_middle_A": [{"Ge": -0.11}, {"Cu": -0.18}]}, "ground_state": {"method": "r²SCAN", "program": "dft", "energy_above_hull_meV_per_atom": 20, "magnetic_order": "none"}, "notes_on_the_results": {"notes": ["Another cut of this face gives 1.31 J/m².", "The remaining notes are on the crystal's structure and ground state.", "The crystal's relaxation moved far from the starting structure.", "The crystal's relaxation began in space group C2/m with 5 atoms in the primitive cell, and ended within 0.03 Å of the higher symmetry of space group I4/m."]}, "run_times": {"this_property": ["The learned potential PET-OMat, first guess at the structure, which DFT may not use (5 atoms): 13 s on 4 vCPUs (AMD EPYC).", "The learned potential PET-OMat, screening and relaxations of candidate slabs, 3 runs (at most 112 atoms): from 31 s (1 face) to 2.6 min (15 faces) on 16 vCPUs (AMD EPYC), summing to 3.7 min.", "r²SCAN relaxation in a fixed cell (30 atoms, 54 k-points, cell with vacuum, 4 steps): 5 s on one H100 GPU.", "r²SCAN relaxation in a fixed cell, 3 runs (cell with vacuum): from 37 s (20 atoms, 100 k-points, 4 steps) to 2.5 min (25 atoms, 81 k-points, 5 steps) on 16 vCPUs (Intel Xeon), summing to 4.5 min.", "r²SCAN single point, 5 runs: from 89 s (5 atoms, 3,224 k-points) to 3.1 min (30 atoms, 104 k-points, cell with vacuum) on 4 vCPUs, summing to 11 min.", "r²SCAN single point, 2 runs (cell with vacuum): 30 s (20 atoms, 225 k-points) and 66 s (25 atoms, 169 k-points) on 16 vCPUs.", "r²SCAN single point (40 atoms, 104 k-points, cell with vacuum): 6 s on one H100 GPU.", "Together these used 3.4 vCPU-hours and 11 s of an H100.", "These runs were for 4 cuts of its faces together."]}}